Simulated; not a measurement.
{"fragment": "Zn", "formula": "Zn", "face": "Rh(111)", "about": "Part of a network of reactions for the thermal atomic layer deposition of Rh on itself. The slab was cut from the crystal at rev-vdW-DF2's lattice (a = 3.811 Å), and is 6.6 Å thick, with its lowest 50% of atoms held. In rev-vdW-DF2's tests of this slab with Cl, CO and an adatom, a finer k-mesh than the energies' moved an energy of adsorption by up to 0.01 eV (0.6%), a wider cell (where the site was the same) by 0.04 eV (2.1%), and more held layers by 0.06 eV (3.0%), where the percentages are of those energies' mean size. The clean slab has no moment in rev-vdW-DF2, but r²SCAN+rVV10 has a magnetic state that is 3 meV an atom lower, which isn't used.", "method": "Plane-wave PAW DFT. rev-vdW-DF2 made the structures and vibrations, from starts that learned potentials proposed, and r²SCAN+rVV10, optB88-vdW and RPBE are single points on those structures. optB88-vdW is close kin to rev-vdW-DF2, so their agreement shows little, and RPBE has no dispersion, so it binds large fragments too weakly. A star marks what is adsorbed. Each fragment is alone in its cell on a clean face, where a film that grows is crowded and rough. Energies are electronic, with no zero-point energy unless they say so. The slab is Rh64, with its lowest 32 atoms held, in a cell of 1.01 nm² by 22.5 Å, with a dipole correction. Its k-mesh is 2×2 shifted for structures and 3×3 shifted for energies, which are extrapolated from a Gaussian smearing of 0.2 eV. Each energy had a search for lower electronic states. rev-vdW-DF2's also tested for a magnet, and the other methods have spin only where it found one. Free molecules and solids were relaxed in rev-vdW-DF2 too, in cells and meshes of their own, and each method has one cutoff for them and the slab. Atoms count as bonded within 1.22 times the sum of their covalent radii plus 0.1 Å, and hollows of different stacking aren't told apart. Wavenumbers are with the slab held still, so by the reduced mass the stretch of a bond to one of its atoms is too low, by up to about half where that atom is much the lighter.", "search": "The learned potential PET-MAD relaxed 32 starts, which were made by docking it at random sites. Another learned potential relaxed 48 more starts. DFT relaxed 2 of the proposed structures.", "known_errors": ["Against 9 binding energies of H, O and small molecules on Ru, Rh and Ir, derived from measurements, the mean absolute error was 0.33 eV (29% of the mean size) in rev-vdW-DF2, 0.49 (43%) in r²SCAN+rVV10, 0.33 (29%) in optB88-vdW and 0.29 (25%) in RPBE. In rev-vdW-DF2, all of them were too strong. RPBE's error is mostly that of NH₃ and two alkanes, which it binds too weakly or not at all. In rev-vdW-DF2, 7 differences between them of over 0.2 eV (0.61 on average) were 25% off, and 100% had the right sign. So rev-vdW-DF2 missed our pass mark (0.2 eV and 25%, with differences under 50% off and 85% right in sign). Trends between faces are barely tested. No measured case had a halogen, a precursor or a large ligand, or was on Mo or a compound.", "A random 75 early fragments were searched again, about three times as hard and from another seed. In rev-vdW-DF2 that found a state over 0.1 eV lower (3% of a mean formation energy) in 6 of them, by at most 0.8 eV. The larger ones among them had had about 50 to 65 starts on PET-MAD, where later ones have 112."], "adsorption_energy_eV": {"reaction": "Zn(g) → Zn*", "rev-vdW-DF2": -1.69, "r²SCAN+rVV10": -2.13, "optB88-vdW": -1.65, "RPBE": -1.21, "range": "0.92 eV, 55% of their mean size (0.48 eV without RPBE)", "signs": "agree"}, "formation_energy_eV": {"reaction": "Zn(solid) → Zn*", "rev-vdW-DF2": -0.59, "r²SCAN+rVV10": -0.45, "optB88-vdW": -0.6, "RPBE": -0.48, "range": "0.15 eV, 28% of their mean size (0.15 eV without RPBE)", "signs": "agree"}, "desorption": {"about": "Whole, by detailed balance with an ideal gas, assuming that every collision sticks with no barrier, on 15 sites a nm². It may react sooner. The adsorbate's atoms vibrate harmonically on a rigid slab, with imaginary modes and those under 50 cm⁻¹ raised to that, which understates the entropy of what is loosely bound.", "°C": [200, 300, 400], "rev-vdW-DF2_zero_point_change_on_adsorbing_eV": 0.02, "free_energy_of_adsorption_at_10_Pa_eV": {"rev-vdW-DF2": [-0.72, -0.52, -0.32], "r²SCAN+rVV10": [-1.16, -0.96, -0.76], "optB88-vdW": [-0.68, -0.48, -0.28], "RPBE": [-0.24, -0.04, 0.16]}, "log10_rate_constant_per_s": {"rev-vdW-DF2": [-3.7, -0.6, 1.5], "r²SCAN+rVV10": [-8.3, -4.5, -1.8], "optB88-vdW": [-3.3, -0.3, 1.8], "RPBE": [1.5, 3.6, 5.1], "range": [9.8, 8.1, 6.9], "range_without_RPBE": [5.0, 4.2, 3.6]}}, "in_rev-vdW-DF2": {"bonded": "Zn to 3 Rh", "bonds_to_the_slab_Å": {"Zn1–Rh(s)": [2.53, 2.53, 2.53]}, "bader_charge_e": 0.32, "work_function_eV": {"clean": 5.43, "with_it": 5.01}, "d_band_centre_of_the_bonded_atoms_when_clean_eV": -1.77, "largest_move_of_a_slab_atom_Å": 0.06, "wavenumbers_cm-1": "81 81 174", "poses_and_their_eV_above_it_on_the_structures_mesh": [["Zn to 3 Rh", 0.0], ["Zn to 3 Rh", 0.02]], "structure_Å": "Zn1 0.00 0.00 1.97; Rh(s) -1.40 -0.80 0.02; Rh(s) 1.39 -0.81 0.02; Rh(s) 0.00 1.61 0.02"}, "run_times": ["a search for a fragment's poses with the learned potential PET-MAD (65 atoms): 41 s on 16 vCPUs (Intel Xeon).", "relaxations with a learned potential, and not DFT (65 atoms): 2 s on one shared H100.", "rev-vdW-DF2 relaxation of a slab, 3 runs (64 to 65 atoms): 27 to 80 s each on 16 vCPUs (AMD EPYC, Intel Xeon).", "rev-vdW-DF2 single point on a slab, with a search for lower electronic states, 3 runs (64 to 65 atoms): 21 to 254 s each on 16 vCPUs (AMD EPYC).", "r²SCAN+rVV10 single point on a slab, with a search for lower electronic states, 2 runs (64 to 65 atoms): 103 to 310 s each on 16 vCPUs (AMD EPYC, Intel Xeon).", "optB88-vdW single point on a slab, with a search for lower electronic states, 2 runs (64 to 65 atoms): 38 to 43 s each on 16 vCPUs (AMD EPYC).", "RPBE single point on a slab, with a search for lower electronic states, 2 runs (64 to 65 atoms): 26 to 38 s each on 16 vCPUs (AMD EPYC).", "rev-vdW-DF2 force constants of an adsorbate by finite differences in the DFT code (65 atoms): 111 s on 16 vCPUs (Intel Xeon)."]}